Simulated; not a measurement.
{"formula": "ZrSe2", "space_group": "P-3m1", "property": "relaxed structure and ground state", "method": {"name": "HSEsol", "program": "dft", "in_general": "The crystal is relaxed with density functional theory in a plane-wave PAW code, using HSEsol, a hybrid of PBEsol with a quarter of exact exchange at short range, with spin. DFT starts from a learned potential's guess (PET-MAD or PET-OMat) where that lies near the starting structure, and from the starting structure too where the guess goes far. A few collinear magnetic orders are tried wherever a moment survives, and the relaxation keeps the starting symmetry unless such an order lowers it. All this is at 0 K, for perfectly ordered crystals, without zero-point energy, spin–orbit coupling, a Hubbard U or long-range dispersion forces. Here r²SCAN relaxes each crystal first and searches its magnetic orders. HSEsol then relaxes it again on a coarser k-mesh, and its energy is corrected to the usual mesh by the change that r²SCAN shows between the two. In HSE06, where we tested it, that leaves an error of about 2 meV per atom in an insulator, and up to 20 in a metal. Where both functionals give a crystal no moments and a gap of over 0.15 eV, and r²SCAN shows that the coarser mesh displaces its structure, that is corrected in the same way.", "caveats": ["HSEsol keeps HSE06's screening length, which HSE06's authors chose partly by its agreement with 13 solids' measured band gaps, and this crystal may have been among them."]}, "structure": {"cell": {"a": 3.751, "c": 6.243}, "sites": [["Zr", "1a", 0, 0, 0], ["Se", "2d", "1/3", "2/3", 0.2504]], "relaxed_in": "HSEsol", "starting_structure": "a calculated one from the Materials Project", "before_relaxation": {"space_group": "P-3m1", "cell": {"a": 3.811, "c": 6.4}, "sites": [["Zr", "1a", 0, 0, 0], ["Se", "2d", "1/3", "2/3", 0.2441]]}}, "values": {"volume_Å3_per_atom": 25.36, "density_g_per_cm3": 5.44, "formation_energy_eV_per_atom": -1.558, "band_gap_eV": 0.87, "least_direct_gap_eV": 1.78, "magnetic_order": "none"}, "notes_on_the_results": {"notes": ["Relaxed ZrSe₂: space group P-3m1, 3 atoms in the primitive cell, 25.36 Å³ per atom, 5.44 g/cm³", "Neighbours: Zr has 6 Se at 2.67 Å [ZrSe₆ octahedron]. Se has 3 Zr at 2.67 Å. The shortest Zr–Zr distance is 3.75 Å.", "The strongest bonds, judged by their lengths, form layers, and the shortest contact between those is Se–Se at 3.80 Å.", "Formation energy: −1.558 eV per atom, from ω-Zr (space group P6/mmm; HSEsol puts this form 12 meV per atom lower than hcp Zr) and trigonal Se (space group P3_121).", "Magnetism: no moments.", "r²SCAN had relaxed the crystal to 26.88 Å³ per atom.", "Band gap (HSEsol): 0.87 eV, indirect, from Γ to L. The least direct gap is 1.78 eV, at Γ. On this structure r²SCAN's gap is 0.60 eV, and its least direct gap is 1.39 eV."]}, "run_times": {"this_calculation": ["r²SCAN single point, 6 runs (3 atoms): from 1 s (144 k-points) to 4 s (144 k-points, spin-polarised) on 4 vCPUs, summing to 15 s.", "r²SCAN relaxation, 4 runs (3 atoms): from 8 s (144 k-points, 7 steps) to 21 s (576 k-points, 10 steps) on 4 vCPUs, summing to 52 s.", "HSEsol relaxation (3 atoms, 144 k-points, 7 steps): 59 s on 16 vCPUs (AMD EPYC).", "HSEsol single point (3 atoms, 144 k-points): 11 s on 16 vCPUs (AMD EPYC).", "r²SCAN single point with band energies, 3 runs (3 atoms, 320 k-points): from 2 s (bands at 26 k-points) to 8 s (bands at 207 k-points) on 4 vCPUs, summing to 12 s.", "HSEsol single point with band energies (3 atoms, 243 k-points, bands at 3 k-points): 28 s on 16 vCPUs (AMD EPYC).", "Together these used 31 vCPU-minutes."]}}